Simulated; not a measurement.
{"formula": "BaP", "space_group": "P-62m", "property": "band gap under pressure", "method": {"name": "r²SCAN+rVV10, from cells of slightly less and more volume with the shape and atoms relaxed, at 0 K", "program": "dft", "known_error": "In our tests of r²SCAN on nine mostly stiff crystals without moments, the gap's dE/d ln V was on average 1.0 eV from the measured one and its dE/dP 7 meV per GPa, though a soft crystal's error per GPa can be many times that."}, "caution": "Some of these results are doubtful; see the notes after them.", "values": {"gap_slope_with_pressure_meV_per_GPa": null, "gap_slope_with_log_volume_eV": null, "least_direct_gap_slope_with_log_volume_eV": 0.76, "hydrostatic_bulk_modulus_GPa": 41.2}, "structure": {"cell": {"a": 8.471, "c": 6.382}, "sites": [["Ba", "3f", 0.3006, 0, 0], ["Ba", "3g", 0.6375, 0, 0.5], ["P", "2e", 0, 0, 0.3252], ["P", "4h", "1/3", "2/3", 0.1799]], "relaxed_in": "r²SCAN+rVV10", "starting_structure": "a calculated one from the Open Quantum Materials Database"}, "ground_state": {"method": "r²SCAN+rVV10", "program": "dft", "energy_above_hull_meV_per_atom": 3, "band_gap_eV": 0.84, "magnetic_order": "none"}, "notes_on_the_results": {"notes": ["With 2% less and more volume (steps of 0.02 in ln V), and the shape and atoms relaxed, the pressure changes by +0.86 and −0.79 GPa, which is a bulk modulus of 41.2 GPa. Each 1% of volume changes a by 0.33% and c by 0.33%.", "The r²SCAN+rVV10 gap changes by −17 meV when squeezed and by −3 meV when stretched. Those make no single slope, as the top of the valence bands moves to another k-point when stretched. The squeezed side alone gives a dE/d ln V of 0.84 eV and the stretched side −0.13, and neither counts as a result.", "The least direct gap changes by −17 meV when squeezed and by +14 meV when stretched, so its dE/d ln V is 0.76 eV and its dE/dP is −18.5 meV per GPa.", "A slope of under 1 eV in the volume is within the method's error, so even its sign is unsure.", "The remaining notes are on the crystal's structure and ground state.", "At its size, the gap in r²SCAN+rVV10 is typically 20 to 40% too narrow, by our tests, and can be under half the real one."]}, "run_times": {"this_property": ["r²SCAN+rVV10 relaxation in a fixed cell, 5 runs (12 atoms, 150 k-points): from 8 s (2 steps) to 20 s (3 steps) on 16 vCPUs (AMD EPYC), summing to 74 s.", "r²SCAN+rVV10 single point with band energies, 3 runs (12 atoms, 80 k-points, bands at 28 k-points): 10 to 12 s each on 16 vCPUs (AMD EPYC), summing to 34 s.", "Together these used 29 vCPU-minutes."]}}